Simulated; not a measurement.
{"formula": "CuPtF6", "space_group": "P-1", "property": "pair of antisites", "of": {"defect": "Cu and Pt on each other's sites", "charge": 0}, "method": {"name": "r²SCAN supercell, relaxed in a fixed cell", "program": "dft", "known_error": "It wasn't checked against measurement; in our tests larger cells changed it by up to 0.52 eV, and may change it by more where the two atoms aren't neighbours or leave their sites."}, "notes": ["Two nearby atoms of unlike elements, from among Cu and Pt, were exchanged in a ferromagnetic supercell of 112 atoms that repeats every 11.8 Å, and all atoms were relaxed in the fixed cell.", "Only the neutral defect was calculated, though in a crystal with a gap a charged one may cost less.", "An element's sites are numbered in the order in which the structure lists them.", "The values leave out spin–orbit coupling.", "The remaining notes are on the crystal's structure and ground state.", "r²SCAN can choose the wrong magnetic order, or give one to a crystal that really has none."], "caution": "The crystal's structure or ground state is in some doubt; see the notes after the results.", "values": {"energy_to_exchange_two_nearby_atoms_eV": 1.78}, "structure": {"cell": {"a": 4.939, "b": 4.906, "c": 9.615, "alpha": 75.77, "beta": 75.9, "gamma": 60.15}, "sites": [["Cu", "1a", 0, 0, 0], ["Cu", "1h", 0.5, 0.5, 0.5], ["Pt", "2i", 0.2173, 0.2725, 0.2502], ["F", "2i", 0.053, 0.357, 0.8754], ["F", "2i", 0.1521, 0.7593, 0.6253], ["F", "2i", 0.1944, 0.5432, 0.3732], ["F", "2i", 0.2517, -0.0118, 0.1264], ["F", "2i", 0.4204, 0.7032, 0.8703], ["F", "2i", 0.4905, 0.9057, 0.3727]], "relaxed_in": "r²SCAN", "starting_structure": "a measured one from the Crystallography Open Database"}, "ground_state": {"method": "r²SCAN", "program": "dft", "energy_above_hull_meV_per_atom": 0, "magnetic_order": "ferromagnetic", "kind_of_order_is_decided_in_this_method": false}, "notes_on_the_results": {"notes": ["The cheapest pair is Cu1–Pt (3.80 Å), whose exchange takes 1.78 eV.", "The mean distance to the atoms that were nearest to each site goes from 1.94 to 2.05 Å with Pt on Cu1's site (4 F, which end at 1.97 to 2.14 Å) and from 1.95 to 1.94 Å with Cu on Pt's site (6 F).", "The exchanged atoms' moments: Pt +0.4 μB, against +0.0 on its own site; Cu −1.0 μB, against +0.8 on its own site. Each is counted in a sphere whose size follows the atom's shortest bond, so part of a change can come from that. It changes the crystal's net moment by −1.94 μB. The crystal's gap in r²SCAN is 0.83 eV, and the swap leaves 1.0 empty states in it, about 0.2 eV above the valence band. Its filled levels lie up to about 0.1 eV above the valence band.", "A learned potential (PET-OMat) gave DFT its first guesses, and found no other low minimum by pushing the atoms around this pair, leaving aside any in which it goes back. Also relaxed: Cu2–Pt (3.74 Å), 0.05 eV higher; Cu2–Pt (3.67 Å), 0.09 eV higher; Cu1–Pt (3.59 Å), 0.13 eV higher; Cu1–Pt (3.61 Å), 0.16 eV higher; Cu2–Pt (3.58 Å), 0.22 eV higher.", "The remaining notes are on the crystal's structure and ground state.", "The magnetic order is undecided, since the lowest states are too close to rank with confidence.", "Without a U, the gap in r²SCAN of a compound with moments on an open d shell can be several times too narrow."]}, "run_times": {"this_property": ["The learned potential PET-OMat, relaxations of a supercell with an antisite pair (112 atoms, 6 defect positions): 1.7 min on 16 vCPUs (AMD EPYC).", "r²SCAN relaxation in a fixed cell, 12 runs (112 atoms, 8 k-points, spin-polarised): from 1.8 min (3 steps) to 5.0 min (9 steps) on 16 vCPUs (AMD EPYC), summing to 41 min.", "r²SCAN single point, 22 runs (spin-polarised): from 12 s (16 atoms, 56 k-points) to 7.8 min (112 atoms, 36 k-points) on 16 vCPUs (AMD EPYC), summing to 61 min.", "Together these used 28 vCPU-hours.", "Its runs, timed or not, include those on the perfect crystal."]}}